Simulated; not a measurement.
{"material": "β-AlGaO₃/β-Al₀.₅Ga₁.₅O₃ on β-Al₀.₅Ga₁.₅O₃(001)", "family": "junctions of β-Ga₂O₃'s alloys", "design": {"substrate": "beta-Al0.5Ga1.5O3", "face": "001", "first": "beta-AlGaO3", "second": "beta-Al0.5Ga1.5O3"}, "junction": "β-AlGaO₃/β-Al₀.₅Ga₁.₅O₃ on β-Al₀.₅Ga₁.₅O₃(001)", "structure": "β-gallia", "substrate": "β-Al₀.₅Ga₁.₅O₃", "face": "(001)", "method": {"program": "dft", "version": "0.2.0 for most permittivities and relaxations of superlattices", "settings": "PAW at 520 eV. Each layer is relaxed in r²SCAN as a strained bulk crystal. Its band edges are those of a dielectric-dependent hybrid, which is PBE0 with its share of exact exchange set once to the inverse of the layer's electronic permittivity in r²SCAN. r²SCAN adds the shifts from a finer k-mesh and from spin–orbit coupling. The potentials at the atoms of an r²SCAN superlattice line up the two layers, whose middles are held while the interfaces relax, and the barriers are the mean of its two interfaces'."}, "check_against_measurements": {"summary": "The barrier for electrons was compared with 10 measured junctions of β-(Al,Ga)₂O₃ on β-Ga₂O₃ (Bhuiyan et al., 2020, 2021 and 2023; Wakabayashi et al., 2018), each a valence offset from photoemission plus measured gaps, with up to 52% Al, which was rounded to eighths. Its mean error was 0.07 eV in a value and 0.12 eV in a change between two junctions, but nine of the ten come from one laboratory and are uncertain by 0.15 to 0.2 eV, and four are on (100), which isn't offered here since its calculated value depends by up to 0.2 eV on where the alloy's cell is cut. The barrier for holes, on which the type of alignment rests, failed its check, and the face's effect, alloys with In or more Al, other substrates and the gaps are unchecked.", "properties": {"barrier for electrons": {"bar": "met", "least_change_taken_as_resolved": "0.2 eV"}}, "failed": {"barrier for holes": "an error in a change of 0.133 eV, against a bar of 0.06 and 0.125 for predicting no change"}}, "warnings": "An alloy is one small ordered cell, the interfaces are undoped, and the atoms don't vibrate. Whether a layer could be grown, or would relax its strain, separate or take another structure, is untested.", "definitions": "The barrier for electrons is the second layer's conduction edge less the first's, and that for holes is the first's valence edge less the second's. Of the four methods, the last is the result, and the only one that the check against measurements speaks of. The substrate only sets the lattice in the plane. Strain is positive under tension, against a lattice that in an alloy is interpolated linearly between calculated ones.", "barriers_from_the_first_layer_into_the_second_eV": {"r²SCAN": {"electrons": -0.463, "holes": 0.004}, "HSE06": {"electrons": -0.442, "holes": -0.013}, "dielectric-dependent hybrid": {"electrons": -0.512, "holes": -0.131}, "that hybrid with spin–orbit coupling": {"electrons": -0.512, "holes": -0.131}}, "calculated_alignment": "straddling (type I)", "layers": [{"material": "β-AlGaO₃", "is_an_ordered_model_of_an_alloy": true, "strains_along_the_cell_vectors_in_the_plane_percent": [0.92, 1.11], "principal_strains_in_the_plane_percent": [0.92, 1.11], "strain_along_the_growth_percent": -0.72, "mean_bonds_A": {"Al–O": 1.942, "Ga–O in tetrahedra": 1.848}, "electronic_permittivity_r2scan": 3.35, "share_of_exact_exchange": 0.298, "orbitals_of_the_edges_r2scan": {"valence": {"O 2p": 0.981, "Ga 4p": 0.008}, "conduction": {"O 2s": 0.308, "O 2p": 0.056, "Al 3s": 0.203, "Ga 4s": 0.427}}, "gap_eV": {"r²SCAN": 3.829, "HSE06": 4.957, "dielectric-dependent hybrid": 6.19, "that hybrid with spin–orbit coupling": 6.19}, "structure_before_relaxing_A": {"symbols": ["O", "O", "O", "O", "O", "O", "O", "O", "O", "O", "O", "O", "Al", "Al", "Al", "Al", "Ga", "Ga", "Ga", "Ga"], "cell": [[12.142, 0.0, 0.0], [0.0, 3.007, 0.0], [-1.367152, 0.0, 5.51244]], "positions": [[1.853043, 0.0, 0.606368], [7.924043, 1.5035, 0.606368], [5.671074, 0.0, 1.416697], [11.742074, 1.5035, 1.416697], [9.443988, 0.0, 2.408936], [3.372988, 1.5035, 2.408936], [1.330859, 0.0, 3.103504], [7.401859, 1.5035, 3.103504], [5.103774, 0.0, 4.095743], [-0.967226, 1.5035, 4.095743], [8.921804, 0.0, 4.906072], [2.850804, 1.5035, 4.906072], [7.584434, 0.0, 1.730906], [1.513434, 1.5035, 1.730906], [3.190413, 0.0, 3.781534], [9.261413, 1.5035, 3.781534], [10.768954, 0.0, 1.13005], [4.697954, 1.5035, 1.13005], [0.005894, 0.0, 4.38239], [6.076894, 1.5035, 4.38239]]}, "structure_after_relaxing_A": {"symbols": ["O", "O", "O", "O", "O", "O", "O", "O", "O", "O", "O", "O", "Al", "Al", "Al", "Al", "Ga", "Ga", "Ga", "Ga"], "cell": [[12.142, 0.0, 0.0], [0.0, 3.007, 0.0], [-1.426194, 0.0, 5.506162]], "positions": [[1.802434, -0.0, 0.639335], [7.873434, 1.5035, 0.639335], [5.72073, -0.0, 1.439487], [11.79173, 1.5035, 1.439487], [9.381802, -0.0, 2.402806], [3.310802, 1.5035, 2.402806], [1.334004, -0.0, 3.103356], [7.405004, 1.5035, 3.103356], [4.995076, 0.0, 4.066675], [-1.075924, 1.5035, 4.066675], [8.913373, 0.0, 4.866827], [2.842373, 1.5035, 4.866827], [7.564483, -0.0, 1.743895], [1.493483, 1.5035, 1.743895], [3.151324, -0.0, 3.762267], [9.222324, 1.5035, 3.762267], [10.769664, -0.0, 1.139996], [4.698664, 1.5035, 1.139996], [-0.053858, -0.0, 4.366166], [6.017142, 1.5035, 4.366166]]}}, {"material": "β-Al₀.₅Ga₁.₅O₃", "is_an_ordered_model_of_an_alloy": true, "strains_along_the_cell_vectors_in_the_plane_percent": [0.0, 0.0], "principal_strains_in_the_plane_percent": [0.0, 0.0], "strain_along_the_growth_percent": -0.04, "mean_bonds_A": {"Al–O": 1.941, "Ga–O": 1.989, "Ga–O in tetrahedra": 1.843}, "electronic_permittivity_r2scan": 3.56, "share_of_exact_exchange": 0.281, "orbitals_of_the_edges_r2scan": {"valence": {"O 2p": 0.984, "Ga 3d": 0.011}, "conduction": {"O 2s": 0.307, "O 2p": 0.046, "Al 3s": 0.075, "Ga 4s": 0.56, "Ga 4p": 0.012}}, "gap_eV": {"r²SCAN": 3.371, "HSE06": 4.501, "dielectric-dependent hybrid": 5.546, "that hybrid with spin–orbit coupling": 5.547}, "structure_before_relaxing_A": {"symbols": ["O", "O", "O", "O", "O", "O", "O", "O", "O", "O", "O", "O", "Al", "Ga", "Al", "Ga", "Ga", "Ga", "Ga", "Ga"], "cell": [[12.142, 0.0, 0.0], [0.0, 3.007, 0.0], [-1.381025, 0.0, 5.593022]], "positions": [[1.851517, 0.0, 0.615232], [7.922517, 1.5035, 0.615232], [5.667508, 0.0, 1.437407], [11.738508, 1.5035, 1.437407], [9.437926, 0.0, 2.44415], [3.366926, 1.5035, 2.44415], [1.323049, 0.0, 3.148871], [7.394049, 1.5035, 3.148871], [5.093466, 0.0, 4.155615], [-0.977534, 1.5035, 4.155615], [8.909457, 0.0, 4.977789], [2.838457, 1.5035, 4.977789], [7.580078, 0.0, 1.756209], [1.509078, 1.5035, 1.756209], [3.180897, 0.0, 3.836813], [9.251897, 1.5035, 3.836813], [10.76611, 0.0, 1.146569], [4.69511, 1.5035, 1.146569], [-0.005135, 0.0, 4.446452], [6.065865, 1.5035, 4.446452]]}, "structure_after_relaxing_A": {"symbols": ["O", "O", "O", "O", "O", "O", "O", "O", "O", "O", "O", "O", "Al", "Ga", "Al", "Ga", "Ga", "Ga", "Ga", "Ga"], "cell": [[12.142, 0.0, 0.0], [0.0, 3.007, 0.0], [-1.398956, 0.0, 5.590977]], "positions": [[1.877135, 0.0, 0.618716], [7.864359, 1.5035, 0.645407], [5.711244, -0.0, 1.439078], [11.747509, 1.5035, 1.44477], [9.363548, 0.0, 2.403462], [3.390356, 1.5035, 2.484016], [1.379497, -0.0, 3.187515], [7.352688, 1.5035, 3.106961], [5.0318, 0.0, 4.151899], [-1.004464, 1.5035, 4.146208], [8.865909, -0.0, 4.972262], [2.878685, 1.5035, 4.94557], [7.536525, -0.0, 1.753501], [1.518086, 1.5035, 1.78047], [3.20652, 0.0, 3.837476], [9.224958, 1.5035, 3.810507], [10.737857, 0.0, 1.147074], [4.699772, 1.5035, 1.14132], [0.005188, -0.0, 4.443904], [6.043272, 1.5035, 4.449657]]}}], "superlattice": {"thicknesses_A": {"β-Al₀.₅Ga₁.₅O₃": 14.0, "β-AlGaO₃": 13.8}, "atoms_held": [1, 4, 7, 10, 13, 16, 19, 21, 23, 25, 26, 28, 31, 34, 37, 39, 41, 44, 46, 48, 51, 53, 54, 56, 58, 60, 63, 66, 69, 72, 75, 78, 80, 82, 85, 88, 91, 93, 95, 98], "structure_before_relaxing_A": {"symbols": ["O", "O", "O", "O", "O", "O", "O", "O", "O", "O", "O", "O", "O", "O", "O", "O", "O", "O", "O", "O", "O", "O", "O", "O", "O", "O", "O", "O", "O", "O", "Al", "Al", "Al", "Ga", "Ga", "Ga", "Al", "Al", "Ga", "Ga", "Ga", "Ga", "Ga", "Ga", "Ga", "Ga", "Ga", "Ga", "Ga", "Ga", "O", "O", "O", "O", "O", "O", "O", "O", "O", "O", "O", "O", "O", "O", "O", "O", "O", "O", "O", "O", "O", "O", "O", "O", "O", "O", "O", "O", "O", "O", "Al", "Al", "Al", "Al", "Al", "Al", "Al", "Al", "Al", "Al", "Ga", "Ga", "Ga", "Ga", "Ga", "Ga", "Ga", "Ga", "Ga", "Ga"], "cell": [[12.142, 0.0, 0.0], [0.0, 3.007, 0.0], [5.079125, 0.0, 27.742847]], "positions": [[1.877135, 0.0, 0.618716], [12.620179, 0.0, 6.209693], [11.221223, 0.0, 11.80067], [7.864359, 1.5035, 0.645407], [6.465403, 1.5035, 6.236384], [5.066447, 1.5035, 11.827361], [5.711244, 0.0, 1.439078], [4.312288, 0.0, 7.030055], [2.913332, 0.0, 12.621032], [11.747509, 1.5035, 1.44477], [10.348553, 1.5035, 7.035747], [8.949597, 1.5035, 12.626724], [9.363548, 0.0, 2.403462], [7.964592, 0.0, 7.994439], [6.565636, 0.0, 13.585416], [3.390356, 1.5035, 2.484016], [1.9914, 1.5035, 8.074993], [12.734444, 1.5035, 13.66597], [1.379497, 0.0, 3.187515], [12.122541, 0.0, 8.778492], [7.352688, 1.5035, 3.106961], [5.953732, 1.5035, 8.697938], [5.0318, 0.0, 4.151899], [3.632844, 0.0, 9.742876], [11.137536, 1.5035, 4.146208], [9.73858, 1.5035, 9.737185], [8.865909, 0.0, 4.972262], [7.466953, 0.0, 10.563239], [2.878685, 1.5035, 4.94557], [13.621729, 1.5035, 10.536547], [7.536525, 0.0, 1.753501], [6.137569, 0.0, 7.344478], [4.738613, 0.0, 12.935455], [1.518086, 1.5035, 1.78047], [12.26113, 1.5035, 7.371447], [10.862174, 1.5035, 12.962424], [3.20652, 0.0, 3.837476], [1.807564, 0.0, 9.428453], [9.224958, 1.5035, 3.810507], [7.826002, 1.5035, 9.401484], [10.737857, 0.0, 1.147074], [9.338901, 0.0, 6.738051], [7.939945, 0.0, 12.329028], [4.699772, 1.5035, 1.14132], [3.300816, 1.5035, 6.732297], [14.04386, 1.5035, 12.323274], [12.147188, 0.0, 4.443904], [10.748232, 0.0, 10.034881], [6.043272, 1.5035, 4.449657], [4.644316, 1.5035, 10.040634], [9.733947, 0.0, 17.369858], [8.307753, 0.0, 22.87602], [3.662947, 1.5035, 17.369858], [14.378753, 1.5035, 22.87602], [13.652243, 0.0, 18.17001], [12.226049, 0.0, 23.676172], [7.581243, 1.5035, 18.17001], [6.155049, 1.5035, 23.676172], [5.171315, 0.0, 19.13333], [15.887121, 0.0, 24.639492], [11.242315, 1.5035, 19.13333], [9.816121, 1.5035, 24.639492], [10.691711, 0.0, 14.327717], [9.265517, 0.0, 19.833879], [7.839323, 0.0, 25.340041], [4.620711, 1.5035, 14.327717], [15.336517, 1.5035, 19.833879], [13.910323, 1.5035, 25.340041], [14.352783, 0.0, 15.291036], [12.926589, 0.0, 20.797198], [11.500395, 0.0, 26.30336], [8.281783, 1.5035, 15.291036], [6.855589, 1.5035, 20.797198], [5.429395, 1.5035, 26.30336], [6.12908, 0.0, 16.091188], [4.702886, 0.0, 21.59735], [15.418692, 0.0, 27.103512], [12.20008, 1.5035, 16.091188], [10.773886, 1.5035, 21.59735], [9.347692, 1.5035, 27.103512], [15.495996, 0.0, 18.474418], [14.069802, 0.0, 23.98058], [9.424996, 1.5035, 18.474418], [7.998802, 1.5035, 23.98058], [12.509031, 0.0, 14.986628], [11.082837, 0.0, 20.49279], [9.656643, 0.0, 25.998952], [6.438031, 1.5035, 14.986628], [5.011837, 1.5035, 20.49279], [15.727643, 1.5035, 25.998952], [6.559177, 0.0, 17.87052], [5.132983, 0.0, 23.376682], [12.630177, 1.5035, 17.87052], [11.203983, 1.5035, 23.376682], [9.303849, 0.0, 15.590528], [7.877655, 0.0, 21.096689], [6.451461, 0.0, 26.602852], [3.232849, 1.5035, 15.590528], [13.948655, 1.5035, 21.096689], [12.522461, 1.5035, 26.602852]]}, "structure_after_relaxing_A": {"symbols": ["O", "O", "O", "O", "O", "O", "O", "O", "O", "O", "O", "O", "O", "O", "O", "O", "O", "O", "O", "O", "O", "O", "O", "O", "O", "O", "O", "O", "O", "O", "Al", "Al", "Al", "Ga", "Ga", "Ga", "Al", "Al", "Ga", "Ga", "Ga", "Ga", "Ga", "Ga", "Ga", "Ga", "Ga", "Ga", "Ga", "Ga", "O", "O", "O", "O", "O", "O", "O", "O", "O", "O", "O", "O", "O", "O", "O", "O", "O", "O", "O", "O", "O", "O", "O", "O", "O", "O", "O", "O", "O", "O", "Al", "Al", "Al", "Al", "Al", "Al", "Al", "Al", "Al", "Al", "Ga", "Ga", "Ga", "Ga", "Ga", "Ga", "Ga", "Ga", "Ga", "Ga"], "cell": [[12.142, 0.0, 0.0], [0.0, 3.007, 0.0], [5.079125, 0.0, 27.742847]], "positions": [[1.860661, 0.0, 0.609687], [12.620179, 0.0, 6.209693], [11.214996, 0.0, 11.795417], [7.872806, 1.5035, 0.653165], [6.465403, 1.5035, 6.236384], [5.081587, 1.5035, 11.830026], [5.717219, -0.0, 1.442691], [4.312288, 0.0, 7.030055], [2.931937, 0.0, 12.626505], [11.739653, 1.5035, 1.461276], [10.348553, 1.5035, 7.035747], [8.93768, 1.5035, 12.603959], [9.367109, 0.0, 2.401844], [7.964592, 0.0, 7.994439], [6.571449, -0.0, 13.618046], [3.385566, 1.5035, 2.482435], [1.9914, 1.5035, 8.074993], [12.72414, 1.5035, 13.645246], [1.378758, -0.0, 3.187247], [12.122541, 0.0, 8.778492], [7.354914, 1.5035, 3.109999], [5.953732, 1.5035, 8.697938], [5.030757, 0.0, 4.149597], [3.632844, 0.0, 9.742876], [11.136666, 1.5035, 4.156383], [9.73858, 1.5035, 9.737185], [8.865909, 0.0, 4.972262], [7.457425, -0.0, 10.561425], [2.878685, 1.5035, 4.94557], [13.627683, 1.5035, 10.538426], [7.541952, -0.0, 1.762892], [6.137569, 0.0, 7.344478], [4.764165, 0.0, 12.941227], [1.510438, 1.5035, 1.774546], [12.26113, 1.5035, 7.371447], [10.843272, 1.5035, 12.950052], [3.202439, -0.0, 3.836989], [1.807564, 0.0, 9.428453], [9.229727, 1.5035, 3.810702], [7.826002, 1.5035, 9.401484], [10.736937, 0.0, 1.132495], [9.338901, 0.0, 6.738051], [7.920913, -0.0, 12.33175], [4.70324, 1.5035, 1.15333], [3.300816, 1.5035, 6.732297], [14.054722, 1.5035, 12.322859], [12.147188, 0.0, 4.443904], [10.745761, 0.0, 10.03156], [6.043272, 1.5035, 4.449657], [4.646966, 1.5035, 10.042345], [9.726398, -0.0, 17.369049], [8.307753, 0.0, 22.87602], [3.669128, 1.5035, 17.372014], [14.378753, 1.5035, 22.87602], [13.652243, 0.0, 18.17001], [12.225095, 0.0, 23.674704], [7.581243, 1.5035, 18.17001], [6.155006, 1.5035, 23.683163], [5.171315, 0.0, 19.13333], [15.887244, 0.0, 24.638957], [11.242315, 1.5035, 19.13333], [9.818788, 1.5035, 24.642776], [10.695022, -0.0, 14.359279], [9.265517, 0.0, 19.833879], [7.843015, 0.0, 25.337954], [4.6107, 1.5035, 14.308423], [15.336517, 1.5035, 19.833879], [13.907184, 1.5035, 25.339466], [14.371606, 0.0, 15.295125], [12.926589, 0.0, 20.797198], [11.506642, -0.0, 26.307097], [8.271159, 1.5035, 15.271616], [6.855589, 1.5035, 20.797198], [5.423983, 1.5035, 26.314016], [6.123044, 0.0, 16.085807], [4.702886, 0.0, 21.59735], [15.40898, 0.0, 27.094973], [12.215842, 1.5035, 16.092421], [10.773886, 1.5035, 21.59735], [9.355643, 1.5035, 27.111352], [15.495996, 0.0, 18.474418], [14.066042, -0.0, 23.98031], [9.424996, 1.5035, 18.474418], [8.003464, 1.5035, 23.980716], [12.535554, 0.0, 14.990735], [11.082837, 0.0, 20.49279], [9.66237, -0.0, 26.008363], [6.421233, 1.5035, 14.975354], [5.011837, 1.5035, 20.49279], [15.721802, 1.5035, 25.993998], [6.556277, 0.0, 17.867548], [5.132983, 0.0, 23.376682], [12.632259, 1.5035, 17.871652], [11.203983, 1.5035, 23.376682], [9.286335, -0.0, 15.593983], [7.877655, 0.0, 21.096689], [6.45098, 0.0, 26.587205], [3.243166, 1.5035, 15.590599], [13.948655, 1.5035, 21.096689], [12.525948, 1.5035, 26.614831]]}}, "run_times": ["r²SCAN relaxation of a strained layer in the DFT code (20 atoms): 17 s on 16 vCPUs (AMD EPYC).", "r²SCAN bands and permittivity of a strained layer in the DFT code (20 atoms): 437 s on 16 vCPUs (Intel Xeon).", "r²SCAN, HSE06, dielectric-dependent hybrid and spin–orbit levels of a strained layer in the DFT code (20 atoms): 44 s on 16 vCPUs (AMD EPYC).", "r²SCAN relaxation of a strained layer in the DFT code (20 atoms): 17 s on 16 vCPUs (AMD EPYC).", "r²SCAN bands and permittivity of a strained layer in the DFT code (20 atoms): 79 s on 16 vCPUs (AMD EPYC).", "r²SCAN, HSE06, dielectric-dependent hybrid and spin–orbit levels of a strained layer in the DFT code (20 atoms): 54 s on 16 vCPUs (AMD EPYC).", "r²SCAN relaxation of the superlattice (100 atoms): 93 s on 16 vCPUs (Intel Xeon)."]}